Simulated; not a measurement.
{"formula": "RbKPbO3", "space_group": "C2/c", "property": "elastic stiffness", "method": {"name": "r²SCAN, from the stresses under strains of about 1% with the atoms relaxed, at 0 K", "program": "dft", "known_error": "In our tests of r²SCAN on semiconductors and insulators without moments, the bulk modulus was typically 6% from the measured one (167 crystals), and the shear modulus 4%, mostly too high (57)."}, "notes": ["The constants are the independent ones, in Voigt's notation, with x along a and y in the plane of a and b.", "The values leave out spin–orbit coupling.", "The remaining notes are on the crystal's structure and ground state.", "The gap in r²SCAN is typically 20 to 30% too narrow, by our tests."], "caution": "Some of these results are doubtful; see the notes after them.", "structure": {"cell": {"a": 6.385, "b": 12.676, "c": 5.994, "beta": 102.37}, "sites": [["Rb", "4e", 0, 0.2499, 0.25], ["K", "4e", 0, 0.5838, 0.25], ["Pb", "4e", 0, 0.9433, 0.25], ["O", "4e", 0, 0.7829, 0.25], ["O", "8f", 0.2061, 0.0421, 0.4908]], "relaxed_in": "r²SCAN", "starting_structure": "a calculated one from the Alexandria database"}, "values": {"bulk_modulus_GPa": null, "shear_modulus_GPa": null, "young_modulus_GPa": null, "poisson_ratio": null, "elastically_stable": null, "elastic_constants_GPa": {"C11": 65.4, "C12": 30.2, "C13": 22.2, "C22": 73.2, "C23": 28.7, "C33": 87.1, "C44": 11.3, "C55": 20.7, "C66": 7.9, "C15": -13.0, "C25": -7.2, "C35": -15.6, "C46": -9.9}, "density_g_per_cm3": 5.32}, "ground_state": {"method": "r²SCAN", "program": "dft", "energy_above_hull_meV_per_atom": 10, "magnetic_order": "none"}, "notes_on_the_results": {"notes": ["No moduli are given, since a strain in the proportions ε₄ = 0.8, ε₆ = 1 costs too little to tell whether the crystal is mechanically stable."]}, "run_times": {"this_property": ["r²SCAN relaxation in a fixed cell for the elastic constants, 9 runs (12 atoms, 90 k-points): from 9 s to 54 s (both of those: 5 steps) on 16 vCPUs (Intel Xeon), summing to 3.1 min."]}}